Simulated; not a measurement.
{"formula": "Mn2Ni3Zn", "space_group": "P4/mmm", "property": "relaxed structure and formation energy", "method": {"name": "r²SCAN", "program": "dft", "known_error": "On magnetic metals in our tests, it missed measured formation enthalpies by 0.08 eV per atom and volumes by 2% on average. Its competing phases and elements may have used any of our builds. Put on one zero, their energies agreed within 0.13 meV per atom in nine of ten, but about one magnetic run in fifty ended in another state."}, "notes": ["A learned potential took the relaxation's first steps, and DFT finished it. No distortion of lower symmetry was looked for, except any that an order of spins or orbitals brings, so the crystal may be unstable against one.", "The hull is built from a list of measured and predicted phases of these elements, in the same method. Most of those were relaxed by a learned potential and then loosely by DFT, which in a few left the potential's cell as it was.", "In our tests the cohesive energies of 22 transition metals missed by 0.4 eV per atom on average, and a compound carries its elements' errors in proportion.", "The states at the Fermi level are averaged over about 0.1 eV.", "A label such as Ni1 counts that element's sites, in the structure's order.", "The formation energy is relative to antiferromagnetic δ-Mn (lower in r²SCAN than its usual form), ferromagnetic fcc Ni and hcp Zn.", "Our list of phases has no other structure of this formula, so none was compared.", "r²SCAN can give a metal moments that are too large, or that the real one lacks, and can choose the wrong order.", "r²SCAN's large moments on Mn made several metals' volumes over 5% too large in our tests."], "values": {"formation_energy_eV_per_atom": -0.274, "energy_above_hull_meV_per_atom": 10, "cohesive_energy_eV_per_atom": 3.92, "band_gap_eV": 0.0, "states_at_fermi_level_per_eV_per_atom": 0.34, "unenhanced_sommerfeld_coefficient_mJ_per_K2_per_mol_of_atoms": 0.81, "density_g_per_cm3": 8.02, "volume_Å3_per_atom": 12.12, "magnetic_order": "ferromagnetic", "kind_of_order_is_decided_in_this_method": true, "net_moment_μB_per_formula_unit": 9.88, "dimensions_of_bonding": 3, "is_polar": false, "nearest_neighbours_Å": {"Ni–Zn": 2.49, "Mn–Ni": 2.5}, "neighbours": {"Mn": "8 Ni (4 at 2.50 and 4 at 2.53 Å), 1 Zn at 2.82 Å and 5 Mn at 2.92 Å", "Ni1": "8 Mn at 2.53 Å and 6 Ni (2 at 2.88 and 4 at 2.92 Å)", "Ni2": "4 Zn at 2.49 Å, 4 Mn at 2.50 Å and 6 Ni (1 at 2.80, 1 at 2.88 and 4 at 2.92 Å)", "Zn": "8 Ni at 2.49 Å, 2 Mn at 2.82 Å and 4 Zn at 2.92 Å"}, "lowest_mixture_of_other_formulas": [{"formula": "MnNi2Zn", "space_group": "Fm-3m", "share_of_atoms": 0.667, "formation_energy_eV_per_atom": -0.28, "structure_is_from": "the Materials Project"}, {"formula": "MnNi", "space_group": "Pm-3m", "share_of_atoms": 0.333, "formation_energy_eV_per_atom": -0.292, "structure_is_from": "the Materials Project"}], "energy_above_that_mixture_meV_per_atom": 10}, "structure": {"cell": {"a": 2.915, "c": 8.559}, "sites": [["Mn", "2g", 0, 0, 0.1708], ["Ni", "1c", 0.5, 0.5, 0], ["Ni", "2h", 0.5, 0.5, 0.3364], ["Zn", "1b", 0, 0, 0.5]], "relaxed_in": "r²SCAN", "before_relaxation": {"source": "a calculated one from the Alexandria database", "space_group": "P4/mmm", "cell": {"a": 2.964, "c": 8.382}, "sites": [["Mn", "2g", 0, 0, 0.1695], ["Ni", "1c", 0.5, 0.5, 0], ["Ni", "2h", 0.5, 0.5, 0.3325], ["Zn", "1b", 0, 0, 0.5]]}}, "run_times": {"relaxation_and_ground_state": ["The learned potential PET-OMat, first guess at the structure, which DFT may not use (6 atoms): 8 s on 4 vCPUs (Intel Xeon).", "r²SCAN single point, 15 runs (spin-polarised): from 8 s (6 atoms, 128 k-points) to 42 s (12 atoms, 392 k-points, light settings) on 4 vCPUs (Intel Xeon), summing to 5.3 min.", "r²SCAN single point, 6 runs (spin-polarised): from 8 s (12 atoms, 576 k-points) to 50 s (24 atoms, 192 k-points, light settings) on 16 vCPUs (Intel Xeon), summing to 2.0 min.", "r²SCAN relaxation (6 atoms, 486 k-points, spin-polarised, 6 steps): 25 s on 4 vCPUs (Intel Xeon).", "r²SCAN relaxation, 3 runs (12 atoms, spin-polarised): from 12 s (324 k-points, 6 steps) to 52 s (320 k-points, 8 steps) on 16 vCPUs, summing to 1.7 min.", "r²SCAN single point with band energies (6 atoms, 1,152 k-points, bands at 288 k-points, spin-polarised): 10 s on 16 vCPUs (AMD EPYC).", "Together these used 85 vCPU-minutes."]}}